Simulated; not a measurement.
{"formula": "SrCl2F8", "space_group": "I422", "property": "refractive index and optical absorption", "method": {"name": "r²SCAN by independent particles, moved to HSE06's gap, without excitons, local fields, phonons or spin–orbit coupling", "program": "dft", "known_error": "In our tests on 54 crystals with direct gaps over 1.2 eV, it missed the refractive index measured below the gap by 3% on average, while Abbe numbers were about a quarter too high, and absorption near the edge was often only half the measured."}, "notes": ["Local fields, which are strong in a molecule or a molecular ion, would lower the index most along its bonds, and can halve the birefringence.", "The onsets rest on HSE06's gap, which is too narrow in such halides, and leave out excitons, which lower a real edge and so take back part of that error. In our tests on five, that gap lay from 1.5 eV under the measured edge of absorption to 0.3 above it.", "Coordinates of k are in the reciprocal axes of the conventional cell.", "The remaining notes are on the crystal's structure and ground state.", "The gap of a halide in r²SCAN is typically 25 to 35% too narrow, by our tests."], "values": {"refractive_index_at_long_wavelengths": 1.66, "electronic_permittivity": 2.76, "refractive_index_at_589_nm": 1.69, "refractive_index_at_589_nm_by_polarisation": {"across c": 1.61, "along c": 1.83}, "birefringence_at_long_wavelengths": 0.204, "birefringence_at_589_nm": 0.219, "abbe_number": 32, "onset_of_direct_absorption_at_1_per_μm_eV": 5.65, "onset_above_band_gap_eV": 0.25, "onset_of_direct_absorption_at_10_per_μm_eV": 6.39, "direct_absorption_at_589_nm_per_μm": 0, "efficiency_of_an_ideal_solar_cell_0.5_μm_thick_by_direct_absorption_percent": 0.0}, "structure": {"cell": {"a": 5.768, "c": 10.531}, "sites": [["Sr", "2a", 0, 0, 0], ["Cl", "4d", 0, 0.5, 0.25], ["F", "16k", 0.1526, 0.3384, 0.8722]], "relaxed_in": "r²SCAN", "starting_structure": "a calculated one from the Alexandria database"}, "ground_state": {"method": "r²SCAN", "program": "dft", "energy_above_hull_meV_per_atom": 33, "magnetic_order": "none"}, "notes_on_the_results": {"notes": ["Every transition is moved up by 1.49 eV, which makes the least direct gap 5.47 eV, as in HSE06. The band gap in HSE06 is 5.40 eV, and without phonons nothing is absorbed between the two.", "The transition across r²SCAN's least direct gap, at a point near k = (0, 0, 0.86), is forbidden or nearly so: its Kane energy 2|p|²/m is under 0.01 eV. The first transition at that point whose mean Kane energy is 1 eV or more lies 0.84 eV higher.", "The polarisations' onsets lie close together: their spread, from where one reaches 1 per μm to where all do, is 0.01 eV.", "Up to 12 eV, the mean ε₂, smoothed by 0.1 eV, has peaks of 9.9 at 6.8 eV and 7.5 at 9.2 eV."]}, "run_times": {"this_property": ["HSE06 single point with band energies (11 atoms, 32 k-points, bands at 5 k-points): 11 s on 16 vCPUs (Intel Xeon).", "r²SCAN single point with independent-particle optics (11 atoms, 5×5×5 k-mesh, 82 bands, k·p interpolation between the k-points): 33 s on 4 vCPUs (Intel Xeon).", "r²SCAN single point with independent-particle optics (11 atoms, 5×5×5 k-mesh, 1 k-point for the optics, 26 empty bands): 10 s on 4 vCPUs (Intel Xeon).", "Together these used 5.8 vCPU-minutes."]}}